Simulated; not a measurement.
{"formula": "Hg3TiO2F6", "space_group": "R-3m", "property": "orbital make-up of the electronic states", "method": {"name": "r²SCAN+rVV10, with Löwdin's projections of the states", "program": "our DFT code", "known_error": "In our tests on 61 crystals, our DFT code and VASP agreed within 0.05 eV on a centre and 1 point on a share nine times in ten, but another choice of orbitals often changes a share by 10 to 60% of itself, and typically moves a centre by 0.1 eV, or by 0.3 for an early metal's d and 0.7 for a metal's p."}, "notes": ["Our DFT code projects the states on free atoms' orbitals, made orthogonal by Löwdin's method, and our own script averages over energy, so counts and shares are approximate.", "A shell's centre is the mean energy of the middle 80% of its filled states, over all its element's atoms, and its marks are the means around their 10% and 90% points. Its count includes its share of the bonds, so a formally empty shell has one too.", "What a shell has below the lowest energy that is counted, as in the 2s bands of N, O and F, is left out, so its count can be short.", "Energies are from the valence-band top, and states are counted down to −12 eV, or −17 for Hg 5d. A shell may have gaps between its marks, so its centre is a mean and needn't be a level. Weight in a distant band can pull a mark far out, and the centre too.", "The shares of the highest filled and the lowest empty state are means over any states that are degenerate with them. Those within 0.3 eV can differ, since a flatter band nearby can outweigh that state.", "These states are calculated without spin–orbit coupling, which would split Hg 5d.", "The remaining notes are on the crystal's structure and ground state.", "The gap of a halide in r²SCAN+rVV10 is typically 25 to 35% too narrow, by our tests."], "caution": "Some of these results are doubtful; see the notes after them.", "values": {"filled_shells": {"Hg 5d": {"electrons_per_atom": 9.8, "centre_eV": -4.99, "lower_mark_eV": -6.4, "upper_mark_eV": -2.8}, "Ti 3d": {"electrons_per_atom": 1.8, "centre_eV": -5.43, "lower_mark_eV": -6.2, "upper_mark_eV": -3.3}, "O 2p": {"electrons_per_atom": 5.1, "centre_eV": -2.54, "lower_mark_eV": -6.8, "upper_mark_eV": -0.5}, "F 2p": {"electrons_per_atom": 5.6, "centre_eV": -4.28, "lower_mark_eV": -6.0, "upper_mark_eV": -2.8}}, "shares_within_0.3_eV_of_the_valence_band_top_percent": {"O 2p": 83, "Hg 5d": 15, "F 2p": 1, "the rest": 1}, "shares_within_0.3_eV_of_the_conduction_band_bottom_percent": {"Hg 5d": 6, "F 2p": 3, "O 2p": 3, "Ti 3d": 1, "the rest": 88}, "shares_of_the_highest_filled_state_percent": {"O 2p": 83, "Hg 5d": 16, "the rest": 1}, "shares_of_the_lowest_empty_state_percent": {"Hg 5d": 6, "F 2p": 2, "the rest": 92}}, "structure": {"cell": {"a": 7.218, "c": 11.316}, "sites": [["Hg", "9d", 0.5, 0, 0.5], ["Ti", "3b", 0, 0, 0.5], ["O", "6c", 0, 0, 0.1657], ["F", "18h", 0.1214, 0.8786, 0.5962]], "relaxed_in": "r²SCAN+rVV10", "starting_structure": "a calculated one, made by putting other elements into a structure from the Materials Project or the Crystallography Open Database and relaxing it with the learned potential PET-OMat"}, "ground_state": {"method": "r²SCAN+rVV10", "program": "our DFT code", "energy_above_hull_meV_per_atom": 0, "magnetic_order": "none"}, "notes_on_the_results": {"notes": ["The rest of the states lies in shells that aren't named, such as most elements' outer s, or in no orbital, as between the atoms. At the conduction-band bottom it is so large that the named shells are a poor description. Most metals' empty p shells aren't projected on, so their neighbours' counts and shares take in part of that weight."]}, "run_times": {"this_property": ["Our DFT code, r²SCAN+rVV10 single point with density of states (12 atoms, 5×5×5 k-mesh, 10×10×10 k-mesh for the density of states): 7 s on 16 vCPUs (AMD EPYC)."]}}